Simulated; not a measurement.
{"formula": "AgBSe2", "space_group": "I-42d", "property": "point defect", "of": {"defect": "interstitial Se"}, "method": {"name": "r²SCAN supercell at one k-point, searched from several starting structures in PBEsol, corrected for its size, and set against HSE06's band edges", "program": "VASP 6.6.1, with our DFT code for the band edges and the permittivity, and pydefect 0.10.1 for the correction"}, "notes": ["Charges from 0 to −2 were calculated, in a supercell of 48 atoms whose images lie 10.2 Å apart. There, at one mean-value k-point, away from Γ, VASP relaxed eight defect structures with PBEsol, and then, with r²SCAN, the best at each charge that the defect held. A relaxation stops, often at its first step in the second functional, once it is predicted to gain under 4 meV more in the first or 8 meV in the second, and that gain is counted. One that runs out of steps may have up to 50 meV left. The size correction (after Kumagai and Oba) uses a static permittivity of 9.3 to 10.8 by axis.", "Only its likeliest places were calculated, so a lower one may have been missed. Only the nearest neighbours are listed, so longer bonds may be left out.", "The remaining notes are on the crystal's structure and ground state.", "r²SCAN puts Cu's and Ag's filled d levels too high, so such a compound's gap is typically 0.6 to 1.1 eV too narrow, and can close."], "caution": "Some of these results are doubtful; see the notes after them.", "values": {"stable_charges": null, "transition_levels": null, "formation_energy_with_fermi_level_at_valence_band_top_eV": null, "formation_energy_with_fermi_level_in_mid_gap_eV": null}, "structure": {"cell": {"a": 5.79, "c": 9.119}, "sites": [["Ag", "4a", 0, 0, 0], ["B", "4b", 0, 0, 0.5], ["Se", "8d", 0.3302, 0.25, 0.125]], "relaxed_in": "r²SCAN", "starting_structure": "a calculated one from the Alexandria database"}, "ground_state": {"method": "r²SCAN", "program": "our DFT code", "energy_above_hull_meV_per_atom": 54, "magnetic_order": "none"}, "notes_on_the_results": {"notes": ["The band edges are HSE06's, by our DFT code, 2.6 eV apart. Aligned by the mean electrostatic potential, HSE06's valence-band top lies 0.35 eV below r²SCAN's, and its conduction-band bottom 0.13 eV above r²SCAN's, whose gap is 2.13 eV with the supercell's settings. Unless it is said below, a deep level stays put while those edges move, so its depth changes by that edge's shift.", "The defect's levels aren't settled, since at a charge of −1 and −2 the whole cell rearranged. Started from the same rearrangement, the perfect supercell gains nothing that matters in PBEsol, so the rearrangement is the defect's own, and reaches too far for this cell.", "The study goes on without counting those runs of the defect, so none of the numbers below is settled. That leaves no calculated state at a charge of −1 and −2, though one there may be stable. It may lie far lower, so any formation energy below may be far too high, and any charge beyond those that were calculated is a guess. The states that are counted give no level in the gap.", "At a charge of 0, it has 1 B at 1.97 Å, 1 Se at 2.30 Å and 1 Ag at 2.85 Å, and one Se atom has moved 1.1 Å away from it.", "Formation energy, not settled: 2.17 eV with the Fermi level in mid-gap (2.17 eV at the valence-band top and 2.17 eV at the conduction-band bottom), under the conditions of growth that favour the defect most, with a chemical potential, counted from the element at 0 K, of −0.11 eV for Se, in equilibrium with solid BSe from our own calculations and solid BSe₂ from the Materials Project. These energies put the crystal 54 meV per atom above its competing phases of other formulas, so it is taken as level with them, which narrows the chemical potentials' range or fixes them.", "At a charge of 0, −1 and −2 at least one starting structure didn't settle, or rearranged the whole cell, and is left out. No run was made at a positive charge, since the search stops where PBEsol shows no level of the defect's own for more holes, so such a state isn't ruled out.", "These further numbers aren't settled. States at a charge of −1 and −2 aren't counted, since the whole cell rearranged. If they are counted, then by r²SCAN's own states, at 0, −1 and −2, (0/−2) lies 1.18 eV below the conduction-band bottom, and the uncounted state at a charge of −1 misses being stable by 0.25 eV."], "on_the_method": {"known_error": "This sort of defect wasn't checked systematically, but donors' levels deeper than 0.1 eV were 0.4 eV from measured ones on average, and anion vacancies' 0.6 eV; formation energies were 0.5 eV off for Schottky and Frenkel pairs, nearly all in halides, and a like calculation of neutral oxygen vacancies was 0.8 eV off."}}, "run_times": {"this_property": ["Our DFT code, r²SCAN single point (8 atoms, 75 k-points): 8 s on 4 vCPUs (Intel Xeon Platinum 8488C).", "Our DFT code, HSE06 single point with band energies (8 atoms, 75 k-points, bands at 5 k-points): 72 s on 16 vCPUs (Intel Xeon).", "Our DFT code, r²SCAN single point with band energies (8 atoms, 5×5×5 k-mesh, bands at 4 k-points): 7 s on 4 vCPUs (Intel Xeon).", "Our DFT code, r²SCAN DFPT Γ-point phonons, permittivity and Born charges with their ground state (8 atoms, 5×5×5 k-mesh, further k-points of its own for the field's response): 32 s on 16 vCPUs (AMD EPYC).", "pydefect, finite-size charge corrections, 6 runs: 2 to 3 s each on 4 vCPUs (AMD EPYC), summing to 16 s.", "Its runs, timed or not, include those on the perfect crystal, and any on an element, but not those behind its hull of competing phases."]}}